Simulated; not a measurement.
{"material": "amorphous Co₃₄Fe₂₉B₂₄Ta₁₃", "nominal_atomic_percent": {"B": 24.0, "Co": 34.0, "Fe": 29.0, "Ta": 13.0}, "how_its_cells_were_made": "The learned potential PET-OMat-S 1.0 cooled 4 melts of about 100 atoms (starting temperature 3400 to 3800 K) at 93 to 100 K/ps, with its pressure corrected to DFT's, to 45% of their starting temperature, and then to 300 K in a few ps. VASP, in r²SCAN at one k-point, with collinear spin from a ferromagnetic start, then relaxed each glass's atoms and volume at 0 K. So fast a quench leaves more disorder than a real glass has, and the composition may really crystallise or unmix.", "cell": "Number 2 of 4. One cell's values scatter about the glass's.", "atoms_in_the_cell": {"B": 24, "Co": 35, "Fe": 29, "Ta": 13}, "structure": {"method": "A learned potential's quench, relaxed in r²SCAN by VASP.", "cubic_cell_side_angstrom": 10.264, "positions_angstrom": {"B": [[5.66, 1.63, 4.04], [1.9, 4.58, 0.59], [9.42, 3.62, 8.38], [0.54, 9.28, 6.37], [5.26, 7.55, 4.76], [9.88, 9.41, 1.4], [4.24, 0.81, 3.39], [4.83, 10.18, 8.44], [4.25, 6.36, 7.91], [7.42, 4.53, 3.82], [2.52, 5.58, 7.49], [1.23, 2.99, 5.0], [3.68, 8.21, 5.39], [1.96, 8.45, 2.77], [5.44, 10.17, 6.83], [7.1, 6.37, 9.41], [4.32, 2.75, 3.53], [5.66, 7.07, 8.76], [2.99, 5.6, 3.67], [6.4, 9.26, 1.03], [8.55, 7.71, 3.87], [8.53, 3.4, 9.97], [5.29, 3.7, 0.77], [7.76, 4.66, 5.55]], "Co": [[6.05, 3.26, 2.62], [5.11, 5.36, 9.83], [6.04, 8.15, 2.96], [1.05, 4.59, 8.51], [0.81, 0.71, 7.7], [4.06, 4.31, 7.56], [2.77, 9.79, 4.14], [8.95, 1.72, 8.83], [1.5, 0.25, 1.91], [9.72, 1.95, 0.9], [1.01, 2.45, 9.25], [7.87, 6.27, 2.54], [5.51, 0.47, 10.23], [5.16, 9.63, 4.81], [8.73, 5.27, 9.16], [2.76, 7.45, 7.04], [7.19, 9.19, 6.54], [6.5, 1.19, 5.8], [5.24, 7.9, 6.83], [0.11, 1.96, 3.43], [0.59, 6.19, 0.01], [7.93, 7.29, 7.69], [8.62, 3.58, 2.38], [7.63, 9.57, 4.33], [6.23, 0.46, 2.47], [4.01, 1.52, 5.34], [1.53, 8.93, 8.41], [0.11, 2.82, 6.89], [9.23, 5.15, 6.81], [3.67, 7.52, 3.55], [10.13, 4.22, 0.72], [3.51, 4.18, 1.99], [8.74, 0.67, 2.47], [8.08, 10.24, 0.21], [7.78, 3.06, 6.98]], "Fe": [[6.39, 3.27, 9.12], [1.74, 2.52, 1.17], [8.11, 8.69, 2.14], [2.81, 6.01, 9.52], [4.81, 1.95, 7.68], [1.34, 0.98, 5.43], [2.11, 6.34, 1.94], [4.15, 5.92, 5.66], [9.16, 8.08, 5.84], [7.21, 4.81, 0.76], [2.49, 2.55, 7.08], [6.96, 0.85, 8.19], [9.37, 3.48, 4.92], [2.41, 1.97, 3.45], [9.33, 5.8, 4.4], [7.04, 6.61, 5.08], [9.14, 9.45, 8.08], [3.15, 3.92, 4.74], [4.03, 8.34, 9.26], [3.51, 3.39, 9.7], [7.71, 2.04, 3.96], [6.62, 8.81, 9.12], [0.19, 0.13, 9.91], [10.24, 7.25, 2.42], [7.19, 2.12, 0.82], [6.36, 7.24, 0.79], [4.28, 1.9, 1.43], [1.24, 4.87, 5.96], [4.11, 6.98, 1.06]], "Ta": [[1.62, 8.39, 0.43], [1.51, 7.22, 4.79], [5.73, 3.62, 5.29], [0.95, 4.46, 3.13], [5.34, 5.65, 3.06], [2.92, 0.73, 9.59], [9.01, 0.83, 6.04], [3.15, 9.94, 6.86], [0.06, 9.51, 3.86], [8.94, 7.74, 10.21], [6.42, 5.32, 7.42], [4.02, 9.41, 1.77], [0.35, 6.97, 7.8]]}}, "density": {"method": "The volume that VASP's r²SCAN gave after the learned potential's quench.", "known_error": "Against 31 measured amorphous metals it was 3% high on average, and its root-mean-square error in a change was 9%.", "g_per_cm3": 9.67}}